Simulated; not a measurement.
{"formula": "Cd2PAt", "space_group": "I-42d", "property": "refractive index and optical absorption", "method": {"name": "r²SCAN+rVV10 by independent particles, moved to HSE06's gap, without excitons, local fields, phonons or spin–orbit coupling", "program": "dft", "known_error": "In our tests on 54 crystals with direct gaps over 1.2 eV, it missed the refractive index measured below the gap by 3% on average, while Abbe numbers were about a quarter too high, and absorption near the edge was often only half the measured."}, "notes": ["If p, d or f levels of At form a band edge, spin–orbit coupling mixes them, which can shrink the spread between polarisations.", "The onsets share the error of HSE06's gap. We have no test against measurement on compounds of Po or At, and in our tests on 56 of Tl, Pb or Bi, HSE06 without spin–orbit coupling missed the measured gap by 0.5 eV on average, and was usually too wide.", "The remaining notes are on the crystal's structure and ground state.", "Nearly all the compounds of At from which the hull is built are copies of like elements' compounds, so a missing competing phase is likelier than usual.", "Spin–orbit coupling, left out unless a result names it, is strong in At. In our r²SCAN tests it raised four astatides' formation energies by 0.2 eV per At atom, lowered KAtF₄'s by as much, and narrowed the astatides' gaps by up to 0.9 eV.", "The ground state's two gaps alone don't show whether spin–orbit coupling has inverted the bands.", "The gap in r²SCAN+rVV10 is typically 20 to 30% too narrow, by our tests.", "With spin–orbit coupling a gap in r²SCAN+rVV10 is usually too narrow, unless the bands are inverted, so it needn't be nearer the real one than the gap without."], "caution": "Some of these results are doubtful; see the notes after them.", "values": {"refractive_index_at_long_wavelengths": 2.63, "electronic_permittivity": 6.92, "refractive_index_at_589_nm": 2.93, "refractive_index_at_589_nm_by_polarisation": {"across c": 2.91, "along c": 2.95}, "birefringence_at_long_wavelengths": 0.034, "birefringence_at_589_nm": 0.041, "abbe_number": null, "onset_of_direct_absorption_at_1_per_μm_eV": 1.54, "onset_above_band_gap_eV": 0.04, "onset_of_direct_absorption_at_10_per_μm_eV": 2.84, "direct_absorption_at_589_nm_per_μm": 4.9, "efficiency_of_an_ideal_solar_cell_0.5_μm_thick_by_direct_absorption_percent": 29.5}, "structure": {"cell": {"a": 6.437, "c": 12.591}, "sites": [["Cd", "8d", 0.1569, 0.25, 0.125], ["P", "4a", 0, 0, 0], ["At", "4b", 0, 0, 0.5]], "relaxed_in": "r²SCAN+rVV10", "starting_structure": "a guess, made by putting other elements into another crystal's structure, with its cell estimated from like compounds, by learned potentials and a fit to DFT's volumes"}, "ground_state": {"method": "r²SCAN+rVV10", "program": "dft", "energy_above_hull_meV_per_atom": 3, "magnetic_order": "none"}, "notes_on_the_results": {"notes": ["Every transition is moved up by 0.39 eV, which makes the least direct gap 1.50 eV, as in HSE06. That is also its band gap.", "The transition across r²SCAN+rVV10's least direct gap, at Γ, is allowed: its Kane energy 2|p|²/m is 7.40 eV, as a mean over polarisations (11 across c and 0.00 along c). That is summed over the 2 transitions within about 0.03 eV of the lowest.", "Some polarisation reaches 1 per μm at 1.52 eV, and at 1.79 eV all of them do, a spread of 0.27 eV. By axis, it is first reached at 1.52 eV across c and 1.79 eV along c.", "Up to 8 eV, the mean ε₂, smoothed by 0.1 eV, has peaks of 12 at 5.0 eV and 6.8 at 7.0 eV.", "Light of 589 nm lies above the direct gap, so the index there is the real part of a complex one, which we haven't tested and which can change fast with the wavelength. The mean index rises by 0.0891 from 656 to 486 nm, for an Abbe number of 21.6, which doesn't count, since the crystal absorbs at or near those wavelengths.", "Sunlight (AM1.5G) offers 29.1 mA/cm² above the band gap of 1.50 eV, of which a film 500 nm thick on a mirror, with no reflection at its front, absorbs 26.7. With only the radiative loss of a perfect absorber with that gap, a film's efficiency would be 29.5%.", "Spin–orbit coupling, which is left out, narrows the least direct gap by 0.44 eV, and may move the onsets by as much. The absorption at 589 nm could then be much stronger. A solar cell's efficiency could be far from this one."]}, "run_times": {"this_property": ["HSE06 single point with band energies (8 atoms, 75 k-points, bands at 2 k-points): 41 s on 16 vCPUs (AMD EPYC).", "r²SCAN+rVV10 single point with independent-particle optics, 2 runs (8 atoms, 75 k-points): 44 s (1 k-point for the optics, 14 empty bands) and 2.5 min (46 empty bands, k·p interpolation between the k-points) on 4 vCPUs (Intel Xeon).", "Together these used 24 vCPU-minutes."]}}